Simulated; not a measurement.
{"formula": "Ti5Si2Sb", "space_group": "I4/mcm", "property": "plasma frequency and Fermi velocity", "method": {"name": "r²SCAN", "program": "The DFT code and BoltzTraP2 26.3.1", "known_error": "In our tests on 28 metals, its plasma frequencies missed the measured ones by 13% in the median and were mostly too high, most of all in the magnets Fe and FeSn, at 1.7 and 2.6 times the measured."}, "notes": ["BoltzTraP2 interpolated the bands from 520 irreducible k-points. The sums over the Fermi surface are at 300 K, without spin–orbit coupling. The plasma frequency is Drude's, unscreened. All electrons are taken to have one mean free path λ, which isn't calculated. Correlations that make electrons heavier are left out."], "values": {"plasma_frequency_eV": 2.44, "rms_fermi_velocity_1e5_m_per_s": 2.1, "resistivity_times_mean_free_path_1e-16_ohm_m2": 18.5, "lowest_plasma_frequency_eV": 2.12, "highest_plasma_frequency_eV": 2.97, "resistivity_times_mean_free_path_along_best_axis_1e-16_ohm_m2": 12.2, "resistivity_times_mean_free_path_along_worst_axis_1e-16_ohm_m2": 24.9}, "structure": {"cell": {"a": 6.607, "c": 12.061}, "sites": [["Ti", "4c", 0, 0, 0], ["Ti", "16l", 0.1642, 0.6642, 0.1417], ["Si", "8h", 0.3686, 0.8686, 0], ["Sb", "4a", 0, 0, 0.25]], "relaxed_in": "r²SCAN", "starting_structure": "a calculated one from the Alexandria database"}, "ground_state": {"method": "r²SCAN", "program": "dft", "energy_above_hull_meV_per_atom": 6, "magnetic_order": "none"}, "notes_on_the_results": {"notes": ["The plasma frequency is 2.12 eV in the ab plane and 2.97 along c, with a root mean square of 2.44. On their own k-mesh, these sums have 0.85 states per eV and atom at the Fermi level.", "The resistivity times λ is 24.9 × 10⁻¹⁶ Ω m² in the ab plane and 12.2 along c, with a harmonic mean of 18.5."]}, "run_times": {"this_property": ["r²SCAN single point with band energies, 7 runs (16 atoms, 200 k-points): from 11 s (bands at 38 k-points) to 37 s (bands at 320 k-points) on 16 vCPUs (AMD EPYC), summing to 3.0 min.", "BoltzTraP2, band interpolation and Boltzmann transport, 4 runs (16 atoms, 10 bands): from 5 s (38 irreducible k-points) to 8 s (520 irreducible k-points) on 4 vCPUs (AMD EPYC), summing to 23 s.", "Together these used 49 vCPU-minutes."]}}